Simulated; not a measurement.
{"formula": "Y2Fe7", "space_group": "R-3m", "property": "plasma frequency and Fermi velocity", "method": {"name": "r²SCAN", "program": "The DFT code and BoltzTraP2 26.3.1", "known_error": "In our tests on 28 metals, its plasma frequencies missed the measured ones by 13% in the median and were mostly too high, most of all in the magnets Fe and FeSn, at 1.7 and 2.6 times the measured."}, "notes": ["BoltzTraP2 interpolated the bands from 598 irreducible k-points. The sums over the Fermi surface are at 300 K, without spin–orbit coupling. The plasma frequency is Drude's, unscreened. All electrons are taken to have one mean free path λ, which isn't calculated. Correlations that make electrons heavier are left out.", "These are the figures of the magnetic order that is given, and can change much with that order.", "The remaining notes are on the crystal's structure and ground state.", "r²SCAN puts the magnetic metals Cr, Fe and Co too low in energy beside many of their compounds, so one that has been made can seem unstable, most of all where that element is among its competing phases.", "r²SCAN can give a metal moments that are too large, or that the real one lacks, and can choose the wrong order."], "values": {"plasma_frequency_eV": 3.1, "rms_fermi_velocity_1e5_m_per_s": 3.03, "resistivity_times_mean_free_path_1e-16_ohm_m2": 20.6, "lowest_plasma_frequency_eV": 2.61, "highest_plasma_frequency_eV": 3.31, "resistivity_times_mean_free_path_along_best_axis_1e-16_ohm_m2": 18.8, "resistivity_times_mean_free_path_along_worst_axis_1e-16_ohm_m2": 25.6, "spin_polarisation_of_current_percent": 65}, "structure": {"cell": {"a": 5.177, "c": 36.036}, "sites": [["Y", "6c", 0, 0, 0.3503], ["Y", "6c", 0, 0, 0.448], ["Fe", "3a", 0, 0, 0], ["Fe", "6c", 0, 0, 0.1125], ["Fe", "6c", 0, 0, 0.2214], ["Fe", "9d", 0.5, 0, 0.5], ["Fe", "18h", 0.1655, 0.8345, 0.9418]], "relaxed_in": "r²SCAN", "starting_structure": "a calculated one from the Alexandria database"}, "ground_state": {"method": "r²SCAN", "program": "dft", "energy_above_hull_meV_per_atom": 26, "magnetic_order": "ferrimagnetic"}, "notes_on_the_results": {"notes": ["The plasma frequency is 3.31 eV in the ab plane and 2.61 along c, with a root mean square of 3.10.", "The resistivity times λ is 18.8 × 10⁻¹⁶ Ω m² in the ab plane and 25.6 along c, with a harmonic mean of 20.6.", "The mean plasma frequency is 2.81 eV for the majority spin and 1.30 eV for the minority spin, which add in squares. In these sums the two spins have 0.17 and 0.45 states per eV and atom, with root-mean-square velocities of 5.24 and 1.49 × 10⁵ m/s. With one relaxation time, the current's spin polarisation is 65%, in favour of the majority spin."]}, "run_times": {"this_property": ["r²SCAN single point with band energies, 12 runs (18 atoms, 392 k-points, spin-polarised): from 36 s (bands at 160 k-points) to 2.0 min (bands at 200 k-points) on 16 vCPUs, summing to 15 min.", "BoltzTraP2, band interpolation and Boltzmann transport, 4 runs (18 atoms, 23 bands): from 6 s (42 irreducible k-points) to 12 s (598 irreducible k-points) on 4 vCPUs (AMD EPYC), summing to 33 s.", "Together these used 4.2 vCPU-hours."]}}